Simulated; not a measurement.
{"material": "amorphous As₂₈Se₇₂", "family": "selector and phase-change alloys", "design": {"base": "Se", "second": "As", "second_percent": 28, "third": null, "third_percent": 0, "fourth": null, "fourth_percent": 0}, "nominal_atomic_percent": {"As": 28.0, "Se": 72.0}, "method": "One cell of this glass, which learned potentials quenched from the melt and DFT then relaxed. One cell's values scatter about the glass's. The melts were cooled under a load, which was chosen to bring six trial glasses near their measured densities. So fast a quench leaves more disorder than a real glass has, and the composition may really crystallise or unmix. VASP then calculated the cells in r²SCAN+rVV10 at one k-point, without spin. A cell counts as relaxed if no force is over 0.15 eV/Å. A learned potential proposes how the ions follow a strain or a field, and directions in which it slides are pinned. That can leave one cell's modulus a fifth too high. The moduli are Voigt's averages, an upper bound. Neighbours are counted within 0.4 Å of the sum of their covalent radii but not across four-membered rings, and their means are over the atoms. The mean bond length averages each kind of bond's median. The formation energy is from the elements' crystals and molecules, whose runs had their own cutoff and k-meshes, with no correction. The electrons' responses are plain r²SCAN's. The spectrum is of independent electrons on a finer mesh, with the empty bands raised by HSE06's shift. Tauc's line is fitted where α is 100,000 to 400,000 per cm. The index is at 1550 nm, from that spectrum alone. The index leaves out the defects' absorption, below the Tauc gap or under 0.25 eV in r²SCAN. A nearly gapless cell's index can be a fifth from the others'.", "check_against_measurements": {"summary": "Against measurements on chalcogenide films and glasses, this method's mean error, and its root-mean-square error in a change, were: density 3% low and 4% (32 cases, and 1 with no value); Young's modulus 14% low and 20% (32 cases); index 7% high and 11% (18 cases); dielectric constant κ 4% high and 24% (8 cases, and 2 with no value); Tauc gap 22% low and 29% (27 cases). Over amorphous materials of all sorts, they were 1% high and 2% for 50 bond lengths, and 1% high and 13% for 53 coordination numbers. Between like materials the Tauc gap did no better than predicting no change. There were too few cases to judge dielectric constant κ. No formation energy or thermal conductivity was compared.", "properties": {"density": {"bar": "met", "least_change_taken_as_resolved": "10%"}, "Young's modulus": {"bar": "missed, with an error in a change of 20%, against a bar of 13% and 44% for predicting no change", "least_change_taken_as_resolved": "22%"}, "refractive index": {"bar": "missed, with an error in a change of 11%, against a bar of 3.5% and 22% for predicting no change", "least_change_taken_as_resolved": "13%"}, "mean bond length": {"bar": "missed, with an error in a change of 2.7% among films, against a bar of 2% and 22% for predicting no change", "least_change_taken_as_resolved": "4%"}, "mean coordination number": {"bar": "missed, with an error in a change of 13% (15% among films), against a bar of 10% and 69% for predicting no change", "least_change_taken_as_resolved": "17%"}}, "failed": {"Tauc gap, between like materials": "an error in a change of 29%, against a bar of 9% and 24% for predicting no change"}}, "atoms_in_the_cell": {"As": 28, "Se": 72}, "density_g_per_cm3": 4.301, "youngs_modulus_gpa": 13.603, "mean_coordination": 2.28, "mean_bond_length_angstrom": 2.41, "formation_energy_ev_per_atom": 0.001, "static_dielectric_constant": 9.387, "refractive_index": 2.75, "tauc_gap_ev": 1.472, "bulk_modulus_gpa": 12.026, "shear_modulus_gpa": 5.186, "electronic_dielectric_constant": 7.33, "hse06_gap_between_levels_at_gamma_ev": 1.786, "failures": [], "structure_from_the_learned_potential": {"cubic_cell_side_angstrom": 14.283, "positions_angstrom": {"As": [[5.389, 11.981, 2.834], [0.979, 11.199, 9.49], [14.157, 1.734, 0.649], [1.345, 4.346, 10.201], [6.801, 10.02, 7.254], [1.885, 2.884, 3.104], [3.743, 10.049, 14.155], [4.901, 3.538, 9.955], [9.75, 5.022, 8.472], [4.019, 7.978, 6.116], [6.649, 4.905, 7.889], [5.566, 7.886, 2.578], [1.345, 14.122, 8.275], [8.643, 1.263, 8.41], [14.112, 7.987, 11.415], [8.276, 13.575, 2.4], [11.524, 10.692, 10.553], [0.219, 0.182, 4.926], [5.241, 0.487, 8.804], [2.72, 6.591, 13.543], [9.261, 8.676, 12.972], [1.519, 13.665, 12.855], [3.602, 3.511, 6.542], [10.606, 0.512, 0.097], [4.943, 2.672, 13.527], [13.135, 3.97, 7.992], [5.216, 0.294, 5.136], [8.034, 3.962, 1.136]], "Se": [[4.573, 9.408, 7.974], [11.595, 8.908, 4.195], [3.835, 13.483, 12.055], [2.665, 11.602, 1.474], [10.752, 8.449, 11.098], [0.02, 13.303, 10.171], [10.721, 2.192, 6.089], [7.448, 12.161, 4.156], [12.571, 13.177, 4.101], [11.183, 13.145, 7.017], [12.513, 3.413, 0.128], [7.312, 2.316, 13.828], [7.731, 8.453, 3.481], [4.451, 4.277, 1.02], [9.817, 11.311, 6.334], [0.985, 5.086, 7.911], [12.401, 8.661, 1.142], [1.006, 4.707, 1.747], [4.553, 9.409, 4.189], [11.928, 5.984, 8.583], [7.16, 0.752, 10.276], [1.829, 7.765, 10.068], [3.768, 12.862, 4.397], [13.306, 5.496, 2.866], [6.003, 3.267, 6.268], [1.721, 8.77, 6.334], [7.143, 6.577, 6.237], [12.765, 11.298, 12.528], [6.262, 13.479, 7.081], [7.765, 10.988, 9.243], [0.962, 8.001, 4.298], [13.254, 9.861, 9.099], [3.498, 7.99, 11.698], [11.063, 2.339, 12.903], [0.402, 6.301, 13.033], [9.502, 6.281, 13.183], [10.561, 1.976, 3.769], [1.179, 1.76, 12.856], [4.922, 4.594, 12.079], [8.061, 8.06, 7.829], [7.391, 5.983, 14.254], [8.581, 11.836, 13.619], [13.741, 0.853, 7.114], [13.759, 11.129, 3.829], [2.537, 8.306, 0.986], [6.499, 11.87, 12.488], [6.55, 10.029, 11.053], [8.286, 1.508, 3.409], [10.06, 13.331, 12.525], [0.521, 10.086, 12.453], [5.937, 9.494, 0.781], [2.773, 2.44, 9.825], [1.326, 11.981, 7.178], [2.753, 13.831, 0.701], [11.398, 9.573, 6.427], [9.118, 6.687, 2.693], [14.052, 6.034, 4.977], [9.478, 4.249, 6.182], [4.071, 12.852, 9.79], [13.846, 10.478, 1.545], [10.674, 6.711, 4.424], [12.863, 14.0, 0.435], [6.07, 13.962, 1.516], [13.607, 3.035, 10.179], [10.164, 2.872, 9.505], [14.003, 2.404, 4.099], [3.041, 4.551, 4.44], [10.175, 13.765, 9.048], [6.131, 3.922, 2.614], [3.148, 1.209, 6.009], [10.351, 9.695, 0.604], [4.578, 5.697, 8.854]]}}, "structure_relaxed_by_dft": {"cubic_cell_side_angstrom": 14.431, "positions_angstrom": {"As": [[5.367, 12.213, 2.805], [0.926, 11.216, 9.478], [14.33, 1.718, 0.584], [1.219, 4.191, 10.44], [6.933, 9.989, 7.351], [1.892, 2.897, 3.218], [4.075, 10.175, 14.391], [4.882, 3.629, 10.172], [9.769, 4.883, 8.507], [4.109, 8.104, 6.208], [6.696, 4.871, 8.015], [5.732, 8.168, 2.849], [1.204, 14.255, 8.342], [8.722, 1.132, 8.38], [14.333, 7.943, 11.513], [8.423, 13.644, 2.45], [11.668, 10.728, 10.805], [0.148, 0.151, 4.916], [5.221, 0.473, 8.841], [2.782, 6.825, 13.804], [9.404, 8.721, 13.218], [1.674, 13.812, 12.975], [3.583, 3.615, 6.633], [10.666, 0.673, 14.326], [4.906, 2.839, 13.745], [13.318, 4.003, 7.958], [5.111, 0.443, 5.155], [8.076, 4.014, 1.069]], "Se": [[4.722, 9.399, 8.156], [11.735, 8.883, 4.31], [3.969, 13.683, 12.137], [2.638, 11.717, 1.263], [10.957, 8.453, 11.387], [0.004, 13.307, 10.241], [10.803, 2.18, 6.084], [7.344, 12.348, 4.201], [12.671, 13.302, 4.067], [11.23, 13.241, 6.883], [12.739, 3.499, 0.135], [7.309, 2.522, 13.776], [7.932, 8.624, 3.733], [4.585, 4.506, 1.077], [9.86, 11.418, 6.178], [0.897, 5.325, 8.296], [12.561, 8.79, 1.225], [1.043, 4.73, 1.847], [4.568, 9.679, 4.379], [11.94, 5.867, 8.656], [7.231, 0.663, 10.231], [1.99, 7.579, 10.302], [3.668, 13.264, 4.182], [13.5, 5.505, 3.016], [5.969, 3.342, 6.285], [1.787, 8.794, 6.558], [7.267, 6.572, 6.401], [13.027, 11.256, 12.723], [6.093, 13.607, 7.032], [7.799, 11.206, 9.237], [0.952, 8.198, 4.497], [13.288, 9.86, 9.234], [3.432, 8.34, 11.992], [11.324, 2.535, 12.98], [0.471, 6.46, 13.357], [9.542, 6.325, 13.435], [10.713, 1.98, 3.76], [1.155, 1.744, 12.898], [4.643, 4.732, 12.26], [8.237, 8.054, 7.96], [7.402, 6.124, 0.062], [9.077, 11.998, 13.342], [13.78, 0.822, 7.104], [13.874, 11.26, 3.883], [2.824, 8.522, 1.157], [6.784, 11.974, 12.632], [6.728, 10.198, 11.135], [8.434, 1.47, 3.361], [10.214, 13.796, 12.326], [0.638, 10.092, 12.436], [6.201, 9.761, 1.073], [2.806, 2.483, 9.796], [1.328, 12.12, 7.217], [2.87, 13.995, 0.686], [11.442, 9.691, 6.471], [9.105, 6.708, 2.932], [14.214, 6.176, 5.089], [9.447, 4.176, 6.194], [4.146, 12.975, 9.893], [13.935, 10.656, 1.578], [10.74, 6.727, 4.594], [12.889, 14.253, 0.439], [6.296, 14.0, 1.367], [13.7, 2.819, 10.061], [10.301, 2.704, 9.432], [14.1, 2.387, 4.095], [2.952, 4.628, 4.53], [10.268, 13.78, 8.979], [6.206, 3.792, 2.587], [3.071, 1.297, 6.12], [10.403, 9.63, 0.822], [4.668, 5.74, 8.994]]}}, "run_times": ["melt and quench on a learned NEP in LAMMPS, and an anneal on PET-MAD-S 1.6, 6 runs (100 atoms): 739 to 891 s each on 4 vCPUs (AMD EPYC, Intel Xeon).", "r²SCAN+rVV10 relaxation in VASP, 6 runs (100 atoms): 879 to 1,586 s each on 16 vCPUs (AMD EPYC, Intel Xeon).", "r²SCAN response to a field in VASP, 4 runs (100 atoms): 2,341 to 4,036 s each on 16 vCPUs (AMD EPYC, Intel Xeon).", "r²SCAN+rVV10 force constants in VASP, 4 runs (100 atoms): 465 to 912 s each on 16 vCPUs (AMD EPYC, Intel Xeon).", "r²SCAN+rVV10 elastic constants in VASP, 5 runs (100 atoms): 664 to 1,295 s each on 16 vCPUs (AMD EPYC).", "HSE06 levels in VASP, 4 runs (100 atoms): 184 to 264 s each on 16 vCPUs (AMD EPYC).", "r²SCAN optical spectrum in VASP, 4 runs (100 atoms): 566 to 880 s each on 16 vCPUs (AMD EPYC).", "r²SCAN+rVV10 elastic constants in VASP, with no result: 336 s on 16 vCPUs (AMD EPYC)."]}